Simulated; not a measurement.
{"formula": "CrTaSe4", "space_group": "P2/m", "property": "magnetic moments under pressure", "method": {"name": "r²SCAN+rVV10, from cells of slightly less and more volume with the shape and atoms relaxed, at 0 K", "program": "dft", "known_error": "In our tests of r²SCAN on three strongly magnetic metals, the net moment's fall with pressure was within 12% of the measured one in two of them, but three times too small in YFe₂, and in 29 crystals whose d ln m/d ln V was 1 or more, another meta-GGA found no magnetic order in half, and typically differed by a factor of two in the rest."}, "notes": ["Its molecules, chains or layers are only weakly bound to one another, so the modulus, and any slope per GPa, is rough.", "The values leave out spin–orbit coupling.", "The remaining notes are on the crystal's structure and ground state.", "Without a U, r²SCAN+rVV10 can turn an insulating sulfide or selenide with moments into a metal, as r²SCAN did GaV₄S₈ in our tests, though most such metals had no gap in HSE06 either.", "r²SCAN+rVV10 can give a metal moments that are too large, or that the real one lacks, and can choose the wrong order."], "structure": {"cell": {"a": 6.076, "b": 3.547, "c": 6.61, "beta": 107.49}, "sites": [["Cr", "1a", 0, 0, 0], ["Ta", "1e", 0.5, 0.5, 0], ["Se", "2m", 0.2469, 0, 0.7524], ["Se", "2n", 0.2399, 0.5, 0.2399]], "relaxed_in": "r²SCAN+rVV10", "starting_structure": "a calculated one from the Alexandria database"}, "values": {"log_moment_slope_with_log_volume": 0.18, "hydrostatic_bulk_modulus_GPa": 29.8}, "ground_state": {"method": "r²SCAN+rVV10", "program": "dft", "energy_above_hull_meV_per_atom": 0, "magnetic_order": "antiferromagnetic"}, "notes_on_the_results": {"notes": ["With 2% less and more volume (steps of 0.02 in ln V), and the shape and atoms relaxed, in the same magnetic order, the pressure changes by +0.66 and −0.53 GPa, which is a bulk modulus of 29.8 GPa. Each 1% of volume changes a by 0.18%, b by 0.16% and c by 0.62%, and the angles too.", "The integral of the spin density's size, which is 0.59 μB per atom, changes by −0.38% when squeezed and by +0.35% when stretched, so d ln m/d ln V is 0.18."]}, "run_times": {"this_property": ["r²SCAN+rVV10 relaxation in a fixed cell, 9 runs (12 atoms, 336 k-points, spin-polarised): from 32 s (1 step) to 84 s (4 steps) on 16 vCPUs (AMD EPYC), summing to 7.9 min."]}}